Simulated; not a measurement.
{"material": "amorphous La₃₈Nb₃₄Hf₂₈ oxide", "family": "amorphous high-κ oxides", "design": {"base": "Hf", "second": "La", "second_percent": 38, "third": "Nb", "third_percent": 34, "fourth": null, "fourth_percent": 0, "nitrogen": 0}, "nominal_atomic_percent": {"Hf": 9.4, "La": 12.75, "Nb": 11.41, "O": 66.44}, "method": "One cell of this glass, which learned potentials quenched from the melt and DFT then relaxed. One cell's values scatter about the glass's. Springs kept the hot anions from pairing. So fast a quench leaves more disorder than a real glass has, and the composition may really crystallise or unmix. VASP then calculated the cells in r²SCAN+rVV10 at one k-point, without spin. A learned potential proposes how the ions follow a strain or a field, and directions in which it slides are pinned. That can leave one cell's modulus a fifth too high. The moduli are Voigt's averages, an upper bound. Neighbours are counted within 1.32 times the cation's usual distance to its three nearest anions, and their means are over the cations. The mean bond length averages each kind of bond's median. The formation energy is from the elements' crystals and molecules, with no correction. The electrons' responses are plain r²SCAN's. The spectrum is of independent electrons on a finer mesh, with the empty bands raised by HSE06's shift. Tauc's line is fitted where α is 30,000 to 200,000 per cm, and no gap is given where it ends well below the cells' lowest transitions. The index is at 633 nm, from ε∞ in a finite field, with that spectrum's dispersion.", "check_against_measurements": {"summary": "Against measurements on dense films and bulk glasses of oxides and oxynitrides, this method's mean error, and its root-mean-square error in a change, were: density 1% low and 5% (45 cases); Young's modulus 18% low and 21% (29 cases); index 1% high and 3% (34 cases); dielectric constant κ 3% low and 37% (76 cases); Tauc gap 13% low and 23% (31 cases, and 1 with no value). Over amorphous materials of all sorts, they were 1% high and 2% for 50 bond lengths, and 1% high and 13% for 53 coordination numbers. No formation energy or thermal conductivity was compared.", "properties": {"density": {"bar": "met", "least_change_taken_as_resolved": "12%"}, "Young's modulus": {"bar": "missed, with an error in a change of 21% (23% among films), against a bar of 11% and 64% for predicting no change", "least_change_taken_as_resolved": "26%"}, "refractive index": {"bar": "missed, with an error in a change of 4.1% among films, against a bar of 3.5% and 19% for predicting no change", "least_change_taken_as_resolved": "7%"}, "dielectric constant κ": {"bar": "missed, with an error in a change of 37% (45% among films), against a bar of 15% and 90% for predicting no change", "least_change_taken_as_resolved": "57%"}, "Tauc gap": {"bar": "missed, with an error in a change of 23%, against a bar of 9% and 39% for predicting no change", "least_change_taken_as_resolved": "26%"}, "mean bond length": {"bar": "missed, with an error in a change of 2.7% among films, against a bar of 2% and 22% for predicting no change", "least_change_taken_as_resolved": "4%"}, "mean coordination number": {"bar": "missed, with an error in a change of 13% (15% among films), against a bar of 10% and 69% for predicting no change", "least_change_taken_as_resolved": "17%"}}}, "known_limit": "In the comparison with measurements, five of nine films with much La or Zr had a calculated κ of 1.6 to 1.8 times the measured one, though two of LaLuO₃ had a third too little. So a rise in κ that comes from adding either may not be real.", "atoms_in_the_cell": {"Hf": 9, "La": 13, "Nb": 11, "O": 65}, "density_g_per_cm3": 6.353, "youngs_modulus_gpa": 81.067, "mean_coordination": 6.455, "mean_bond_length_angstrom": 2.264, "formation_energy_ev_per_atom": -3.466, "static_dielectric_constant": 19.735, "refractive_index": 2.077, "tauc_gap_ev": 4.702, "bulk_modulus_gpa": 80.497, "shear_modulus_gpa": 30.427, "electronic_dielectric_constant": 4.16, "hse06_gap_between_levels_at_gamma_ev": 4.576, "failures": [], "structure_from_the_learned_potential": {"cubic_cell_side_angstrom": 11.295, "positions_angstrom": {"Hf": [[10.656, 8.178, 3.137], [6.42, 2.942, 11.2], [6.625, 5.563, 8.987], [6.736, 1.085, 3.08], [10.269, 1.908, 6.976], [0.12, 9.741, 6.912], [9.617, 0.227, 4.261], [9.639, 4.234, 9.023], [2.279, 8.158, 4.429]], "La": [[5.125, 3.072, 6.213], [3.444, 2.639, 2.389], [5.27, 9.383, 2.634], [8.912, 8.413, 9.14], [5.023, 6.907, 6.218], [10.207, 6.181, 6.47], [4.769, 8.264, 10.363], [9.069, 10.662, 0.777], [8.474, 3.908, 4.521], [8.067, 6.563, 0.911], [2.032, 6.375, 8.388], [0.943, 2.478, 10.629], [2.921, 0.079, 5.753]], "Nb": [[7.182, 0.217, 8.61], [0.059, 5.188, 3.237], [2.102, 10.25, 1.775], [4.183, 1.07, 9.454], [3.494, 4.664, 10.929], [6.251, 10.479, 5.851], [1.345, 10.17, 9.7], [5.151, 5.947, 2.882], [1.727, 3.538, 5.442], [9.342, 2.791, 1.057], [8.022, 7.481, 4.386]], "O": [[6.639, 2.614, 4.476], [4.043, 7.364, 3.63], [10.386, 10.246, 2.912], [10.876, 10.13, 9.045], [0.827, 10.159, 0.258], [7.808, 6.315, 5.808], [4.223, 2.415, 10.895], [6.088, 0.758, 6.844], [6.948, 10.724, 1.863], [0.657, 6.95, 4.329], [9.632, 5.99, 3.998], [11.109, 7.931, 7.599], [4.941, 5.022, 4.506], [11.037, 6.465, 1.919], [7.84, 10.447, 9.966], [7.728, 4.008, 1.208], [2.754, 7.383, 6.223], [10.181, 3.933, 11.059], [4.963, 10.678, 9.367], [8.744, 1.428, 2.724], [10.62, 1.436, 0.696], [2.566, 4.191, 9.425], [1.191, 9.672, 5.246], [4.861, 6.902, 8.494], [8.074, 1.702, 0.107], [3.637, 9.771, 0.863], [7.79, 11.026, 4.626], [5.684, 7.344, 1.44], [2.301, 8.64, 9.507], [1.708, 10.626, 7.692], [8.628, 6.062, 8.495], [5.71, 2.1, 1.724], [0.023, 4.455, 5.24], [5.973, 4.842, 7.248], [9.273, 3.714, 7.024], [4.599, 9.686, 6.162], [9.819, 2.082, 4.991], [1.787, 4.272, 3.505], [6.947, 7.246, 10.173], [4.462, 4.735, 1.681], [2.057, 0.793, 1.99], [11.257, 5.336, 8.497], [8.655, 8.099, 2.587], [2.349, 0.536, 10.024], [2.751, 4.514, 6.555], [1.247, 8.653, 2.529], [5.316, 0.105, 4.235], [7.279, 9.839, 7.402], [9.609, 8.402, 5.022], [0.98, 2.031, 6.33], [7.072, 6.031, 3.21], [8.628, 1.086, 8.01], [3.102, 9.979, 3.542], [10.235, 11.184, 6.215], [10.246, 3.774, 2.633], [10.825, 2.529, 8.817], [9.303, 8.393, 11.274], [6.158, 1.688, 9.446], [2.177, 3.837, 0.767], [3.17, 6.456, 10.756], [6.515, 8.575, 4.735], [3.165, 2.326, 4.791], [3.755, 1.608, 7.763], [7.699, 3.982, 9.741], [5.438, 4.714, 10.503]]}}, "structure_relaxed_by_dft": {"cubic_cell_side_angstrom": 11.269, "positions_angstrom": {"Hf": [[10.646, 8.162, 3.103], [6.394, 2.943, 11.19], [6.603, 5.564, 8.959], [6.726, 1.067, 3.082], [10.232, 1.899, 6.958], [0.112, 9.72, 6.892], [9.604, 0.233, 4.246], [9.609, 4.224, 9.002], [2.276, 8.135, 4.416]], "La": [[5.107, 3.046, 6.206], [3.44, 2.642, 2.389], [5.248, 9.355, 2.633], [8.892, 8.396, 9.123], [5.004, 6.856, 6.173], [10.184, 6.161, 6.454], [4.771, 8.269, 10.331], [9.055, 10.66, 0.774], [8.439, 3.901, 4.515], [8.071, 6.544, 0.905], [2.014, 6.379, 8.375], [0.945, 2.496, 10.588], [2.926, 0.065, 5.741]], "Nb": [[7.143, 0.212, 8.605], [0.065, 5.175, 3.224], [2.091, 10.236, 1.768], [4.163, 1.076, 9.45], [3.474, 4.673, 10.914], [6.244, 10.427, 5.839], [1.331, 10.149, 9.679], [5.139, 5.928, 2.848], [1.732, 3.528, 5.435], [9.325, 2.796, 1.057], [8.026, 7.472, 4.378]], "O": [[6.635, 2.58, 4.484], [4.032, 7.331, 3.627], [10.395, 10.231, 2.896], [10.831, 10.115, 9.011], [0.809, 10.125, 0.265], [7.792, 6.31, 5.806], [4.19, 2.42, 10.892], [6.062, 0.739, 6.838], [6.933, 10.685, 1.866], [0.647, 6.934, 4.313], [9.595, 5.986, 3.966], [11.109, 7.903, 7.583], [4.923, 4.964, 4.451], [11.01, 6.439, 1.895], [7.791, 10.413, 9.968], [7.705, 4.008, 1.225], [2.74, 7.35, 6.206], [10.164, 3.948, 11.039], [4.969, 10.662, 9.345], [8.729, 1.412, 2.71], [10.591, 1.441, 0.67], [2.546, 4.181, 9.407], [1.193, 9.653, 5.234], [4.887, 6.894, 8.463], [8.043, 1.705, 0.109], [3.636, 9.782, 0.849], [7.778, 10.99, 4.63], [5.659, 7.329, 1.425], [2.308, 8.632, 9.482], [1.7, 10.609, 7.678], [8.611, 6.053, 8.47], [5.694, 2.094, 1.733], [0.025, 4.448, 5.219], [5.969, 4.821, 7.216], [9.241, 3.707, 7.005], [4.581, 9.63, 6.138], [9.811, 2.085, 4.969], [1.788, 4.26, 3.5], [6.948, 7.237, 10.161], [4.481, 4.706, 1.625], [2.039, 0.798, 2.023], [11.229, 5.317, 8.475], [8.638, 8.09, 2.58], [2.337, 0.536, 10.016], [2.762, 4.505, 6.551], [1.268, 8.616, 2.512], [5.302, 0.084, 4.224], [7.271, 9.799, 7.392], [9.611, 8.392, 5.012], [0.972, 2.027, 6.316], [7.042, 6.033, 3.212], [8.601, 1.078, 8.011], [3.093, 9.944, 3.534], [10.2, 11.161, 6.201], [10.221, 3.754, 2.628], [10.789, 2.517, 8.796], [9.316, 8.369, 11.255], [6.133, 1.704, 9.433], [2.146, 3.854, 0.779], [3.156, 6.464, 10.735], [6.503, 8.551, 4.719], [3.166, 2.313, 4.781], [3.734, 1.619, 7.763], [7.685, 3.998, 9.752], [5.407, 4.69, 10.434]]}}, "run_times": ["melt and quench on the learned potential PET-MAD-S 1.6 (with VASP's single points, to correct its pressure), 6 runs (98 to 101 atoms): 4,724 to 7,568 s each on 4 vCPUs (AMD EPYC, Intel Xeon).", "r²SCAN+rVV10 relaxation in VASP, 6 runs (98 to 101 atoms): 354 to 3,062 s each on 16 vCPUs (AMD EPYC, Intel Xeon).", "r²SCAN response to a field in VASP, 4 runs (98 to 101 atoms): 3,408 to 4,770 s each on 16 vCPUs (AMD EPYC).", "r²SCAN+rVV10 force constants in VASP, 4 runs (98 to 101 atoms): 729 to 1,323 s each on 16 vCPUs (AMD EPYC, Intel Xeon).", "r²SCAN+rVV10 elastic constants in VASP, 6 runs (98 to 101 atoms): 1,175 to 3,932 s each on 16 vCPUs (AMD EPYC, Intel Xeon).", "HSE06 levels in VASP, 4 runs (98 to 101 atoms): 340 to 676 s each on 16 vCPUs (AMD EPYC, Intel Xeon).", "r²SCAN optical spectrum in VASP, 4 runs (98 to 101 atoms): 776 to 1,699 s each on 16 vCPUs (AMD EPYC, Intel Xeon)."]}